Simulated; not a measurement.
{"formula": "Gd2Ti2O7", "space_group": "Fd-3m", "property": "orbital make-up of the electronic states", "method": {"name": "r²SCAN, with Löwdin's projections of the states", "program": "our DFT code", "known_error": "In our tests on 61 crystals, our DFT code and VASP agreed within 0.05 eV on a centre and 1 point on a share nine times in ten, but another choice of orbitals often changes a share by 10 to 60% of itself, and typically moves a centre by 0.1 eV, or by 0.3 for an early metal's d and 0.7 for a metal's p."}, "notes": ["Our DFT code projects the states on free atoms' orbitals, made orthogonal by Löwdin's method, and our own script averages over energy, so counts and shares are approximate.", "A shell's centre is the mean energy of the middle 80% of its filled states, over all its element's atoms, and its marks are the means around their 10% and 90% points. Its count includes its share of the bonds, so a formally empty shell has one too.", "What a shell has below the lowest energy that is counted, as in the 2s bands of N, O and F, is left out, so its count can be short.", "r²SCAN puts Gd's filled 4f states about 3 eV too high, and its empty ones too low.", "Energies are from the valence-band top, and states are counted down to −12 eV. A shell may have gaps between its marks, so its centre is a mean and needn't be a level. Weight in a distant band can pull a mark far out, and the centre too.", "The shares of the highest filled and the lowest empty state are means over any states that are degenerate with them. Those within 0.3 eV can differ, since a flatter band nearby can outweigh that state.", "The rest of the states lies in shells that aren't named, such as most elements' outer s, or in no orbital, as between the atoms. Most metals' empty p shells aren't projected on, so their neighbours' counts and shares take in part of that weight.", "The d shell of Gd is wide enough to take in part of the neighbours' states, so its weight in the filled states can be too high.", "These states are calculated without spin–orbit coupling, which would split Gd 4f.", "The remaining notes are on the crystal's structure and ground state.", "In a wide-gap oxide of Ti, V, Nb, Ta, Mo or W, the gap in r²SCAN is typically 0 to 15% below the measured edge of absorption, by our tests.", "r²SCAN can choose the wrong magnetic order, or give one to a crystal that really has none."], "caution": "The crystal's structure or ground state is in some doubt; see the notes after the results.", "values": {"filled_shells": {"Gd 5d": {"electrons_per_atom": 1.1, "centre_eV": -3.0, "lower_mark_eV": -4.2, "upper_mark_eV": -1.1}, "Gd 4f": {"electrons_per_atom": 7.1, "centre_eV": -2.53, "lower_mark_eV": -3.0, "upper_mark_eV": -1.8}, "Ti 3d": {"electrons_per_atom": 1.9, "centre_eV": -3.18, "lower_mark_eV": -4.2, "upper_mark_eV": -1.3}, "O 2p": {"electrons_per_atom": 4.9, "centre_eV": -2.28, "lower_mark_eV": -4.0, "upper_mark_eV": -0.6}}, "shares_within_0.3_eV_of_the_valence_band_top_percent": {"O 2p": 92, "Gd 4f": 4, "Ti 3d": 1, "Gd 5d": 1, "the rest": 2}, "shares_within_0.3_eV_of_the_conduction_band_bottom_percent": {"Ti 3d": 89, "O 2p": 7, "Gd 5d": 2, "Gd 4f": 1, "the rest": 2}, "shares_of_the_highest_filled_state_percent": {"O 2p": 94, "Gd 4f": 4, "Gd 5d": 1, "the rest": 1}, "shares_of_the_lowest_empty_state_percent": {"Ti 3d": 95, "O 2p": 2, "Gd 5d": 1, "the rest": 1}}, "structure": {"origin_choice": 2, "cell": {"a": 10.178}, "sites": [["Gd", "16c", 0, 0, 0], ["Ti", "16d", 0.5, 0.5, 0.5], ["O", "8a", 0.125, 0.125, 0.125], ["O", "48f", 0.4225, 0.125, 0.125]], "relaxed_in": "r²SCAN", "starting_structure": "a calculated one from the Materials Project"}, "ground_state": {"method": "r²SCAN", "program": "our DFT code", "energy_above_hull_meV_per_atom": 0, "magnetic_order": "antiferromagnetic"}, "notes_on_the_results": {"notes": ["The remaining notes are on the crystal's structure and ground state.", "Learned potentials relaxed some other structures of this formula and put them higher, and DFT didn't calculate them, so one may still be lower."]}, "run_times": {"this_property": ["Our DFT code, r²SCAN single point with density of states (22 atoms, 5×5×5 k-mesh, 10×10×10 k-mesh for the density of states, spin-polarised): 59 s on 16 vCPUs (AMD EPYC)."]}}